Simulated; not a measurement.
{"step": "SiCl3F* → SiCl3* + F*", "face": "CoSi₂(111)", "about": "Part of a network of reactions for the thermal atomic layer deposition of CoSi2 on itself. The slab was cut from the crystal at rev-vdW-DF2's lattice (a = 5.349 Å), and is 10.7 Å thick, with its lowest 50% of atoms held and Si outermost. In rev-vdW-DF2 it had the lowest surface energy of 18 endings of 9 low-index faces that aren't polar, each in its smallest cell, at chemical potentials midway between those of the film's equilibria with its two neighbouring solids. In rev-vdW-DF2's tests of this slab with Cl, CO and an adatom, a finer k-mesh than the energies' moved an energy of adsorption by up to 0.02 eV (1.6%), a wider cell (where the site was the same) by 0.01 eV (1.2%), and more held layers by 0.09 eV (7.5%), where the percentages are of those energies' mean size.", "method": "Plane-wave PAW DFT in our DFT code. rev-vdW-DF2 made the structures and vibrations, from starts that learned potentials proposed, and r²SCAN+rVV10, optB88-vdW and RPBE are single points on those structures. optB88-vdW is close kin to rev-vdW-DF2, so their agreement shows little, and RPBE has no dispersion, so it binds large fragments too weakly. A star marks what is adsorbed. Each fragment is alone in its cell on a clean face, where a film that grows is crowded and rough. Energies are electronic, with no zero-point energy unless they say so. The slab is Co36Si72, with its lowest 54 atoms held, in a cell of 1.12 nm² by 30 Å, with a dipole correction. Its k-mesh is 2×2 shifted for structures and 3×3 shifted for energies, which are extrapolated from a Gaussian smearing of 0.2 eV. Each energy had a search for lower electronic states. rev-vdW-DF2's also tested for a magnet, and the other methods have spin only where it found one. Wavenumbers are with the slab held still, so by the reduced mass the stretch of a bond to one of its atoms is too low, by up to about half where that atom is much the lighter. Reactants and products are each at their lowest found, and apart, from runs that aren't among those timed here. For a metal complex that any cycle doses, a whole silane, H2, O2, O3 and N2O, that is only among the forms in which it lands from the gas. Free molecules and solids were relaxed in rev-vdW-DF2 too, in cells and meshes of their own, and each method has one cutoff for them and the slab. Atoms count as bonded within 1.22 times the sum of their covalent radii plus 0.1 Å, and hollows of different stacking aren't told apart.", "search": "The learned potential PET-MAD began 18 scans and 40 guesses with the bonds half made, and refined the lowest, which it also tried at 24 other places. Another learned potential climbed from 32 copies of the lowest tops. DFT tried 2 of the lowest paths, and a lower one may exist. Moves between sites and conformers are taken to be faster than the step. One calculator jumped between all these structures, which is the likely cause of any warning on its trajectory's energy.", "known_errors": ["Against 15 barriers of small molecules on Ru, Rh, Ir and NiAl, derived from measurements (three are those of functionals that match molecular beams, one of them RPBE), the mean absolute error was 0.41 eV (46% of the mean size) in rev-vdW-DF2, 0.50 (55%) in r²SCAN+rVV10, 0.35 (39%) in optB88-vdW and 0.16 (18%) in RPBE. On average rev-vdW-DF2 put the 7 from the gas 0.56 eV (77%) too low, the 5 splittings on the surface 0.29 eV (31%) too low and the 3 recombinations 0.28 eV (22%) too high. In rev-vdW-DF2, 29 differences between them of over 0.2 eV (0.87 on average) were 58% off, and 86% had the right sign. So rev-vdW-DF2 missed our pass mark (0.2 eV and 25%, with differences under 50% off and 85% right in sign). RPBE met it. Trends between faces are barely tested. No measured case had a halogen, a precursor or a large ligand, or was on Mo or a silicide.", "A random 162 steps were searched again on PET-MAD alone, about three times as hard and from another seed. In rev-vdW-DF2 its top was over 0.1 eV lower (about 14% of a typical barrier) in 24, and that much higher in 11. Only 10 of the lower ones were converged saddles that lead to the products, and those were at most 0.5 eV lower.", "As a test of the program alone, VASP made r²SCAN+rVV10 single points on the same structures for 1099 steps of smaller fragments without spin. Its barriers differed from our DFT code's by a mean 0.004 eV (0.6% of their mean size), and by at most 0.03."], "outcome": "The top is a saddle that was converged on DFT's forces, with a negative curvature along its mode. DFT relaxations from its two sides gave the structures before and after it. Those could stop at 0.05 eV/Å, so either may be a shelf and no true minimum.", "top_above_the_reactants_eV": {"rev-vdW-DF2": 1.25, "r²SCAN+rVV10": 1.35, "optB88-vdW": 1.3, "RPBE": 1.51, "range": "0.26 eV, 19% of their mean size (0.10 eV without RPBE)"}, "top_above_the_free_molecule_eV": {"rev-vdW-DF2": 0.86, "r²SCAN+rVV10": 0.94, "optB88-vdW": 0.8, "RPBE": 1.73, "range": "0.93 eV, 86% of their mean size (0.14 eV without RPBE)", "signs": "agree"}, "reaction_energy_eV": {"rev-vdW-DF2": -0.55, "r²SCAN+rVV10": -0.61, "optB88-vdW": -0.45, "RPBE": -0.16, "range": "0.45 eV, 102% of their mean size (0.16 eV without RPBE)", "signs": "agree"}, "rates": {"about": "By transition-state theory, at kT/h over the highest in free energy of the top and the two sides, with no tunnelling, diffusion or count of equivalent paths. Where two fragments meet, a constant is per site, and is to be multiplied by both coverages. The adsorbate's atoms vibrate harmonically on a rigid slab, with imaginary modes and those under 50 cm⁻¹ raised to that, which understates the entropy of what is loosely bound.", "°C": [200, 300, 400], "forward": {"rev-vdW-DF2_zero_point_change_to_the_top_eV": -0.04, "rev-vdW-DF2_prefactor_over_the_top_at_300_°C_per_s": "1.4e+12", "log10_rate_constant_per_s": {"rev-vdW-DF2": [-0.8, 1.5, 3.1], "r²SCAN+rVV10": [-1.8, 0.6, 2.4], "optB88-vdW": [-1.3, 1.0, 2.7], "RPBE": [-3.6, -0.8, 1.1], "range": [2.8, 2.3, 2.0], "range_without_RPBE": [1.0, 0.9, 0.7]}}, "backward": {"rev-vdW-DF2_zero_point_change_to_the_top_eV": -0.01, "rev-vdW-DF2_prefactor_over_the_top_at_300_°C_per_s": "4.2e+12", "log10_rate_constant_per_s": {"rev-vdW-DF2": [-6.4, -3.1, -0.8], "r²SCAN+rVV10": [-8.2, -4.5, -2.0], "optB88-vdW": [-6.0, -2.7, -0.4], "RPBE": [-5.1, -2.0, 0.1], "range": [3.1, 2.5, 2.1], "range_without_RPBE": [2.2, 1.8, 1.6]}}, "from_the_gas": {"about": "Of an ideal gas that is trapped at every collision, and then either leaves or takes this step, on 15 sites a nm².", "collisions_per_site_and_s_at_10_Pa": [6500.0, 5900.0, 5500.0], "log10_chance_per_collision": {"rev-vdW-DF2": [-13.4, -11.6, -10.3], "r²SCAN+rVV10": [-14.2, -12.3, -10.9], "optB88-vdW": [-12.8, -11.1, -9.9], "RPBE": [-22.6, -19.2, -16.8], "range": [9.8, 8.1, 6.9], "range_without_RPBE": [1.4, 1.2, 1.0]}}}, "in_rev-vdW-DF2": {"apart": {"SiCl3F*": "no bond to the slab", "SiCl3*": "Si to 1 Co", "F*": "F to 1 Si"}, "along_the_path": {"before": {"eV_against_the_top_on_the_structures_mesh": -1.19, "parting_F1–Si2_Å": 1.59, "bonded": "no bond to the slab"}, "top": {"eV_against_the_top_on_the_structures_mesh": 0.0, "parting_F1–Si2_Å": 1.73, "bonded": "F to 1 Si"}, "after": {"eV_against_the_top_on_the_structures_mesh": -1.58, "parting_F1–Si2_Å": 3.05, "bonded": "F to 1 Si; Si to 1 Co and 2 Si"}}, "at_the_top": {"bonds_to_the_slab_Å": {"F1–Si(s)": [2.06]}, "own_bonds_Å": {"F1–Si2": 1.73, "Si2–Cl3": 2.06, "Si2–Cl4": 2.1, "Si2–Cl5": 2.06}, "bader_charge_e": -0.38, "bader_charges_e": {"F1": -0.91, "Si2": 2.67, "Cl3": -0.72, "Cl4": -0.71, "Cl5": -0.71}, "work_function_eV": {"clean": 5.15, "with_it": 5.44}, "largest_move_of_a_slab_atom_Å": 0.05, "wavenumbers_cm-1": "145i 20 27 31 39 96 132 172 184 242 296 370 462 558 559", "structure_Å": "F1 0.00 0.00 1.94; Si2 -1.48 0.52 2.66; Cl3 -2.10 -1.35 3.25; Cl4 -3.26 1.62 2.74; Cl5 -0.45 1.54 4.13; Si(s) 0.35 -0.45 -0.04"}}, "notes": ["SiCl3F* is taken as it lands from the gas, with no full bond from its Si to the slab. A form with one may be much lower, and may be the one in which it lands on another face.", "In RPBE the reactant lies above the free molecule at this structure, so that method's rates here mean little."], "run_times": ["a search for a fragment's poses with the learned potential PET-MAD (113 atoms): 621 s on 16 vCPUs (AMD EPYC).", "a search for a step's saddles with the learned potential PET-MAD (113 atoms): 2,956 s on 16 vCPUs (Intel Xeon).", "rev-vdW-DF2 search for a saddle and its ends in our DFT code, with the learned potential PET-MAD choosing the steps, 2 runs (113 atoms): 623 to 926 s each on 16 vCPUs (AMD EPYC, Intel Xeon).", "rev-vdW-DF2 relaxation of a slab in our DFT code (108 atoms): 32 s on 16 vCPUs (AMD EPYC).", "rev-vdW-DF2 single point on a slab in our DFT code, with a search for lower electronic states, 3 runs (108 to 113 atoms): 27 to 418 s each on 16 vCPUs (AMD EPYC).", "r²SCAN+rVV10 single point on a slab in our DFT code, with a search for lower electronic states, 2 runs (108 to 113 atoms): 159 to 207 s each on 16 vCPUs (AMD EPYC).", "optB88-vdW single point on a slab in our DFT code, with a search for lower electronic states, 2 runs (108 to 113 atoms): 43 to 76 s each on 16 vCPUs (AMD EPYC).", "RPBE single point on a slab in our DFT code, with a search for lower electronic states, 2 runs (108 to 113 atoms): 38 to 76 s each on 16 vCPUs (AMD EPYC).", "searches for saddles and their ends with a learned potential, and not DFT (113 atoms): 18 s on one shared H100.", "rev-vdW-DF2 force constants of an adsorbate by finite differences in our DFT code (113 atoms): 443 s on 16 vCPUs (AMD EPYC)."]}